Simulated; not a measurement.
{"formula": "TlNiInCl6", "space_group": "P312", "property": "orbital make-up of the electronic states", "method": {"name": "r²SCAN+U+rVV10 (U = 2.4 eV on Ni), with Löwdin's projections of the states", "program": "our DFT code", "known_error": "In our tests on eleven compounds of Cr to Ni, VASP's U, which acts on other orbitals than our DFT code's, gave the d states 1 to 9 points more of the valence edge, in one made the lowest empty state another band's, and moved the d states' centre up by up to 0.4 eV and the anion's p down by up to 0.6 in the five where those were compared, while another choice of orbitals often changes a share by 10 to 60% of itself."}, "notes": ["Our DFT code projects the states on free atoms' orbitals, made orthogonal by Löwdin's method, and our own script averages over energy, so counts and shares are approximate.", "A shell's centre is the mean energy of the middle 80% of its filled states, over all its element's atoms, and its marks are the means around their 10% and 90% points. Its count includes its share of the bonds, so a formally empty shell has one too.", "Energies are from the valence-band top, and states are counted down to −12 eV, or −17 for Tl 6s, Tl 6p, In 5s, In 5p and Cl 3p. A shell may have gaps between its marks, so its centre is a mean and needn't be a level. Weight in a distant band can pull a mark far out, and the centre too.", "The U lowers the filled states of the shell that it acts on and raises the empty ones, so these figures depend on its size.", "The shares of the highest filled and the lowest empty state are means over any states that are degenerate with them. Those within 0.3 eV can differ, since a flatter band nearby can outweigh that state.", "The rest of the states lies in shells that aren't named, such as most elements' outer s, or in no orbital, as between the atoms. Most metals' empty p shells aren't projected on, so their neighbours' counts and shares take in part of that weight.", "These states are calculated without spin–orbit coupling, which would split In 5p and Tl 6p.", "The remaining notes are on the crystal's structure and ground state.", "In our tests on five chlorides and bromides, the gap in r²SCAN with a U was up to 1.5 eV too narrow.", "r²SCAN+U+rVV10 can choose the wrong magnetic order, or give one to a crystal that really has none."], "structure": {"cell": {"a": 6.38, "c": 7.031}, "sites": [["Tl", "1a", 0, 0, 0], ["Ni", "1d", "1/3", "2/3", 0.5], ["In", "1f", "2/3", "1/3", 0.5], ["Cl", "6l", 0.013, 0.3733, 0.7004]], "relaxed_in": "r²SCAN+U+rVV10 (U = 2.4 eV on Ni)", "starting_structure": "a calculated one from the Alexandria database"}, "values": {"filled_shells": {"Tl 6s": {"electrons_per_atom": 2.0, "centre_eV": -2.77, "lower_mark_eV": -4.7, "upper_mark_eV": -0.3}, "Tl 6p": {"electrons_per_atom": 0.7, "centre_eV": null, "lower_mark_eV": null, "upper_mark_eV": -1.4}, "Ni 3d": {"electrons_per_atom": 8.3, "centre_eV": -3.32, "lower_mark_eV": -5.2, "upper_mark_eV": -1.5}, "In 5s": {"electrons_per_atom": 0.8, "centre_eV": -6.7, "lower_mark_eV": -15.0, "upper_mark_eV": -4.0}, "In 5p": {"electrons_per_atom": 1.4, "centre_eV": null, "lower_mark_eV": null, "upper_mark_eV": -2.2}, "Cl 3p": {"electrons_per_atom": 5.5, "centre_eV": -2.11, "lower_mark_eV": -4.3, "upper_mark_eV": -0.9}}, "shares_within_0.3_eV_of_the_valence_band_top_percent": {"Cl 3p": 66, "Tl 6s": 27, "Ni 3d": 5, "the rest": 1}, "shares_within_0.3_eV_of_the_conduction_band_bottom_percent": {"Ni 3d": 80, "Cl 3p": 14, "Tl 6p": 2, "In 5p": 1, "the rest": 3}, "shares_of_the_highest_filled_state_percent": {"Cl 3p": 65, "Tl 6s": 29, "Ni 3d": 5, "the rest": 1}, "shares_of_the_lowest_empty_state_percent": {"Ni 3d": 78, "Cl 3p": 11, "Tl 6p": 6, "In 5s": 1, "In 5p": 1, "the rest": 3}}, "ground_state": {"method": "r²SCAN+U+rVV10", "program": "our DFT code", "energy_above_hull_meV_per_atom": 28, "magnetic_order": "antiferromagnetic"}, "notes_on_the_results": {"notes": ["Part of Tl 6p lies far down, among the s bands, which pull its lower mark down to −14.9 eV, and can pull its centre too, which comes out at −4.99 eV, so neither is given as a value.", "Part of In 5p lies far down, among the s bands, which pull its lower mark down to −14.7 eV, and can pull its centre too, which comes out at −7.77 eV, so neither is given as a value."]}, "run_times": {"this_property": ["Our DFT code, r²SCAN+U+rVV10 single point with density of states (18 atoms, 5×5×5 k-mesh, 10×10×10 k-mesh for the density of states, spin-polarised): 4.6 min on 16 vCPUs (Intel Xeon)."]}}